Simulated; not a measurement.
{"series": "X• + H₂ → X–H + H (X is the site's own atom), at the dangling bond that H109 leaves in a stack of SiO₂ on relaxed Si₀.₇₅Ge₀.₂₅(001), and in stacks of the same bonding, by the channel's share of Ge", "what_changes": "the channel's share of Ge", "about": "These values are gathered from the members' own records, and the series may have further members that aren't given here. A pair of members is compared in the methods that have both. The methods disagree on it if two put it in opposite orders, each by more than any stated margin, and it's otherwise too close to tell if one is within that margin. Signs are counted likewise. A percentage is null where the mean size is within the margin. Agreement between methods doesn't show that they're right.", "quantities": [{"quantity": "the barrier from the start, in eV", "methods_and_checks": [{"for": ["25%: a dangling bond on Ge, backed by three Si, with Si₀.₇₅Ge₀.₂₅"], "about": "Plane-wave PAW DFT, with waves that fade out about a cutoff of 510 eV and end at 561, the one k-point (¼, ¼, ¼) and 0.01 eV of Gaussian smearing. A learned potential proposed each route, and r²SCAN and HSE06 each relaxed its ends and its elastic band, unless a member's note says otherwise. The other hybrids are single points on HSE06's path, and the other functionals on r²SCAN's. Each member has its own lowest route, so the partner atoms can differ, as well as what the series changes. A route has a start and an end. Each is this route's own local minimum, with the reactants or the products side by side, and their lowest form can lie well under it. A site alone was relaxed once from the clean stack's structure, with no search for lower forms. Against 10 measured activation energies of H₂'s reaction with dangling bonds and of the H's loss, with zero-point terms, HSE06 was 0.35 eV off on average (16% of their size). That missed our marks, but beat predicting no change between like cases. The others' mean misses were: HISS 0.36 eV (17%), r²SCAN 0.39 eV (18%). At the Si and Ge of a channel, its barriers counted from H₂ in the gas were on average 0.33 eV too low (21%), and its energies to free an H atom 0.48 eV too high (18%). Some of the measured barriers count from H₂ dissolved in the oxide, which could move that first error by 0.1 eV (6%) either way. Those are all in Si, SiGe, SiC or SiO₂, and no other material's, passivant's or step's energy was checked. On SiO₂ on relaxed Si₀.₇₅Ge₀.₂₅(001): The alloy's order has two planes of pure Si and two of half Ge in turn, which a trend with depth will follow."}, {"for": ["50%: a dangling bond on Ge, backed by two Si and one Ge, with Si₀.₅Ge₀.₅"], "about": "Plane-wave PAW DFT, with waves that fade out about a cutoff of 510 eV and end at 561, the one k-point (¼, ¼, ¼) and 0.01 eV of Gaussian smearing. A learned potential proposed each route, and r²SCAN and HSE06 each relaxed its ends and its elastic band, unless a member's note says otherwise. The other hybrids are single points on HSE06's path, and the other functionals on r²SCAN's. Each member has its own lowest route, so the partner atoms can differ, as well as what the series changes. A route has a start and an end. Each is this route's own local minimum, with the reactants or the products side by side, and their lowest form can lie well under it. A site alone was relaxed once from the clean stack's structure, with no search for lower forms. Against 10 measured activation energies of H₂'s reaction with dangling bonds and of the H's loss, with zero-point terms, HSE06 was 0.35 eV off on average (16% of their size). That missed our marks, but beat predicting no change between like cases. The others' mean misses were: HISS 0.36 eV (17%), r²SCAN 0.39 eV (18%). At the Si and Ge of a channel, its barriers counted from H₂ in the gas were on average 0.33 eV too low (21%), and its energies to free an H atom 0.48 eV too high (18%). Some of the measured barriers count from H₂ dissolved in the oxide, which could move that first error by 0.1 eV (6%) either way. Those are all in Si, SiGe, SiC or SiO₂, and no other material's, passivant's or step's energy was checked."}, {"for": ["75%: a dangling bond on Ge, backed by two Ge and one Si, with Si₀.₂₅Ge₀.₇₅"], "about": "Plane-wave PAW DFT, with waves that fade out about a cutoff of 510 eV and end at 561, the one k-point (¼, ¼, ¼) and 0.01 eV of Gaussian smearing. A learned potential proposed each route, and r²SCAN and HSE06 each relaxed its ends and its elastic band, unless a member's note says otherwise. The other hybrids are single points on HSE06's path, and the other functionals on r²SCAN's. Each member has its own lowest route, so the partner atoms can differ, as well as what the series changes. A route has a start and an end. Each is this route's own local minimum, with the reactants or the products side by side, and their lowest form can lie well under it. A site alone was relaxed once from the clean stack's structure, with no search for lower forms. Against 10 measured activation energies of H₂'s reaction with dangling bonds and of the H's loss, with zero-point terms, HSE06 was 0.35 eV off on average (16% of their size). That missed our marks, but beat predicting no change between like cases. The others' mean misses were: HISS 0.36 eV (17%), r²SCAN 0.39 eV (18%). At the Si and Ge of a channel, its barriers counted from H₂ in the gas were on average 0.33 eV too low (21%), and its energies to free an H atom 0.48 eV too high (18%). Some of the measured barriers count from H₂ dissolved in the oxide, which could move that first error by 0.1 eV (6%) either way. Those are all in Si, SiGe, SiC or SiO₂, and no other material's, passivant's or step's energy was checked. On SiO₂ on relaxed Si₀.₂₅Ge₀.₇₅(001): The alloy's order has two planes of pure Ge and two of half Ge in turn, which a trend with depth will follow."}], "members": [{"member": "25%: a dangling bond on Ge, backed by three Si, with Si₀.₇₅Ge₀.₂₅", "note": "In HSE06 and r²SCAN the H that is given off ends bonded to Si15, and not as a free atom. In r²SCAN another route's start, with the reactants placed otherwise, lies 0.62 eV under this one's, so the barrier from there is that much higher.", "HSE06": 0.28, "HISS": 0.39, "LC-ωPBE": 0.51, "r²SCAN": 0.18, "r²SCAN+rVV10": 0.19, "RPBE": 0.14}, {"member": "50%: a dangling bond on Ge, backed by two Si and one Ge, with Si₀.₅Ge₀.₅", "note": "In HSE06 and r²SCAN the H that is given off ends bonded to Si10, and not as a free atom. In r²SCAN another route's start, with the reactants placed otherwise, lies 0.71 eV under this one's, so the barrier from there is that much higher.", "HSE06": 0.32, "HISS": 0.44, "LC-ωPBE": 0.57, "r²SCAN": 0.22, "r²SCAN+rVV10": 0.22, "RPBE": 0.2}, {"member": "75%: a dangling bond on Ge, backed by two Ge and one Si, with Si₀.₂₅Ge₀.₇₅", "note": "In HSE06 and r²SCAN the H that is given off ends bonded to Si10, and not as a free atom. In r²SCAN another route's start, with the reactants placed otherwise, lies 0.67 eV under this one's, so the barrier from there is that much higher.", "HSE06": 0.35, "HISS": 0.48, "LC-ωPBE": 0.63, "r²SCAN": 0.25, "r²SCAN+rVV10": 0.25, "RPBE": 0.21}], "agreement": {"margin": 0.05, "all methods": {"on_each_member's_sign": {"agree": 3, "disagree": 0}, "on_each_pair's_order": {"agree": 1, "disagree": 0, "too_close_to_tell": 2}}, "HISS against HSE06": {"on_each_member's_sign": {"agree": 3, "disagree": 0}, "on_each_pair's_order": {"agree": 1, "disagree": 0, "too_close_to_tell": 2}, "mean_difference": 0.12, "mean_absolute_difference_as_percent_of_the_mean_size": 37.9, "mean_absolute_difference_in_changes_between_members_as_percent_of_their_mean_size": null}, "LC-ωPBE against HSE06": {"on_each_member's_sign": {"agree": 3, "disagree": 0}, "on_each_pair's_order": {"agree": 1, "disagree": 0, "too_close_to_tell": 2}, "mean_difference": 0.253, "mean_absolute_difference_as_percent_of_the_mean_size": 80.0, "mean_absolute_difference_in_changes_between_members_as_percent_of_their_mean_size": null}, "r²SCAN against HSE06": {"on_each_member's_sign": {"agree": 3, "disagree": 0}, "on_each_pair's_order": {"agree": 1, "disagree": 0, "too_close_to_tell": 2}, "mean_difference": -0.1, "mean_absolute_difference_as_percent_of_the_mean_size": 31.6, "mean_absolute_difference_in_changes_between_members_as_percent_of_their_mean_size": null}, "r²SCAN+rVV10 against HSE06": {"on_each_member's_sign": {"agree": 3, "disagree": 0}, "on_each_pair's_order": {"agree": 1, "disagree": 0, "too_close_to_tell": 2}, "mean_difference": -0.0967, "mean_absolute_difference_as_percent_of_the_mean_size": 30.5, "mean_absolute_difference_in_changes_between_members_as_percent_of_their_mean_size": null}, "RPBE against HSE06": {"on_each_member's_sign": {"agree": 3, "disagree": 0}, "on_each_pair's_order": {"agree": 1, "disagree": 0, "too_close_to_tell": 2}, "mean_difference": -0.133, "mean_absolute_difference_as_percent_of_the_mean_size": 42.1, "mean_absolute_difference_in_changes_between_members_as_percent_of_their_mean_size": null}}}, {"quantity": "the reverse barrier, in eV", "methods_and_checks": [{"for": ["25%: a dangling bond on Ge, backed by three Si, with Si₀.₇₅Ge₀.₂₅"], "about": "Plane-wave PAW DFT, with waves that fade out about a cutoff of 510 eV and end at 561, the one k-point (¼, ¼, ¼) and 0.01 eV of Gaussian smearing. A learned potential proposed each route, and r²SCAN and HSE06 each relaxed its ends and its elastic band, unless a member's note says otherwise. The other hybrids are single points on HSE06's path, and the other functionals on r²SCAN's. Each member has its own lowest route, so the partner atoms can differ, as well as what the series changes. A route has a start and an end. Each is this route's own local minimum, with the reactants or the products side by side, and their lowest form can lie well under it. A site alone was relaxed once from the clean stack's structure, with no search for lower forms. Against 10 measured activation energies of H₂'s reaction with dangling bonds and of the H's loss, with zero-point terms, HSE06 was 0.35 eV off on average (16% of their size). That missed our marks, but beat predicting no change between like cases. The others' mean misses were: HISS 0.36 eV (17%), r²SCAN 0.39 eV (18%). At the Si and Ge of a channel, its barriers counted from H₂ in the gas were on average 0.33 eV too low (21%), and its energies to free an H atom 0.48 eV too high (18%). Some of the measured barriers count from H₂ dissolved in the oxide, which could move that first error by 0.1 eV (6%) either way. Those are all in Si, SiGe, SiC or SiO₂, and no other material's, passivant's or step's energy was checked. On SiO₂ on relaxed Si₀.₇₅Ge₀.₂₅(001): The alloy's order has two planes of pure Si and two of half Ge in turn, which a trend with depth will follow."}, {"for": ["50%: a dangling bond on Ge, backed by two Si and one Ge, with Si₀.₅Ge₀.₅"], "about": "Plane-wave PAW DFT, with waves that fade out about a cutoff of 510 eV and end at 561, the one k-point (¼, ¼, ¼) and 0.01 eV of Gaussian smearing. A learned potential proposed each route, and r²SCAN and HSE06 each relaxed its ends and its elastic band, unless a member's note says otherwise. The other hybrids are single points on HSE06's path, and the other functionals on r²SCAN's. Each member has its own lowest route, so the partner atoms can differ, as well as what the series changes. A route has a start and an end. Each is this route's own local minimum, with the reactants or the products side by side, and their lowest form can lie well under it. A site alone was relaxed once from the clean stack's structure, with no search for lower forms. Against 10 measured activation energies of H₂'s reaction with dangling bonds and of the H's loss, with zero-point terms, HSE06 was 0.35 eV off on average (16% of their size). That missed our marks, but beat predicting no change between like cases. The others' mean misses were: HISS 0.36 eV (17%), r²SCAN 0.39 eV (18%). At the Si and Ge of a channel, its barriers counted from H₂ in the gas were on average 0.33 eV too low (21%), and its energies to free an H atom 0.48 eV too high (18%). Some of the measured barriers count from H₂ dissolved in the oxide, which could move that first error by 0.1 eV (6%) either way. Those are all in Si, SiGe, SiC or SiO₂, and no other material's, passivant's or step's energy was checked."}, {"for": ["75%: a dangling bond on Ge, backed by two Ge and one Si, with Si₀.₂₅Ge₀.₇₅"], "about": "Plane-wave PAW DFT, with waves that fade out about a cutoff of 510 eV and end at 561, the one k-point (¼, ¼, ¼) and 0.01 eV of Gaussian smearing. A learned potential proposed each route, and r²SCAN and HSE06 each relaxed its ends and its elastic band, unless a member's note says otherwise. The other hybrids are single points on HSE06's path, and the other functionals on r²SCAN's. Each member has its own lowest route, so the partner atoms can differ, as well as what the series changes. A route has a start and an end. Each is this route's own local minimum, with the reactants or the products side by side, and their lowest form can lie well under it. A site alone was relaxed once from the clean stack's structure, with no search for lower forms. Against 10 measured activation energies of H₂'s reaction with dangling bonds and of the H's loss, with zero-point terms, HSE06 was 0.35 eV off on average (16% of their size). That missed our marks, but beat predicting no change between like cases. The others' mean misses were: HISS 0.36 eV (17%), r²SCAN 0.39 eV (18%). At the Si and Ge of a channel, its barriers counted from H₂ in the gas were on average 0.33 eV too low (21%), and its energies to free an H atom 0.48 eV too high (18%). Some of the measured barriers count from H₂ dissolved in the oxide, which could move that first error by 0.1 eV (6%) either way. Those are all in Si, SiGe, SiC or SiO₂, and no other material's, passivant's or step's energy was checked. On SiO₂ on relaxed Si₀.₂₅Ge₀.₇₅(001): The alloy's order has two planes of pure Ge and two of half Ge in turn, which a trend with depth will follow."}], "members": [{"member": "25%: a dangling bond on Ge, backed by three Si, with Si₀.₇₅Ge₀.₂₅", "note": "In HSE06 and r²SCAN the H that is given off ends bonded to Si15, and not as a free atom. In r²SCAN another route's start, with the reactants placed otherwise, lies 0.62 eV under this one's, so the barrier from there is that much higher.", "HSE06": 0.95, "HISS": 1.15, "LC-ωPBE": 1.38, "r²SCAN": 0.88, "r²SCAN+rVV10": 0.87, "RPBE": 0.74}, {"member": "50%: a dangling bond on Ge, backed by two Si and one Ge, with Si₀.₅Ge₀.₅", "note": "In HSE06 and r²SCAN the H that is given off ends bonded to Si10, and not as a free atom. In r²SCAN another route's start, with the reactants placed otherwise, lies 0.71 eV under this one's, so the barrier from there is that much higher.", "HSE06": 1.02, "HISS": 1.25, "LC-ωPBE": 1.48, "r²SCAN": 0.93, "r²SCAN+rVV10": 0.92, "RPBE": 0.75}, {"member": "75%: a dangling bond on Ge, backed by two Ge and one Si, with Si₀.₂₅Ge₀.₇₅", "note": "In HSE06 and r²SCAN the H that is given off ends bonded to Si10, and not as a free atom. In r²SCAN another route's start, with the reactants placed otherwise, lies 0.67 eV under this one's, so the barrier from there is that much higher.", "HSE06": 1.03, "HISS": 1.25, "LC-ωPBE": 1.53, "r²SCAN": 0.92, "r²SCAN+rVV10": 0.91, "RPBE": 0.76}], "agreement": {"margin": 0.05, "all methods": {"on_each_member's_sign": {"agree": 3, "disagree": 0}, "on_each_pair's_order": {"agree": 0, "disagree": 0, "too_close_to_tell": 3}}, "HISS against HSE06": {"on_each_member's_sign": {"agree": 3, "disagree": 0}, "on_each_pair's_order": {"agree": 2, "disagree": 0, "too_close_to_tell": 1}, "mean_difference": 0.217, "mean_absolute_difference_as_percent_of_the_mean_size": 21.7, "mean_absolute_difference_in_changes_between_members_as_percent_of_their_mean_size": 37.5}, "LC-ωPBE against HSE06": {"on_each_member's_sign": {"agree": 3, "disagree": 0}, "on_each_pair's_order": {"agree": 2, "disagree": 0, "too_close_to_tell": 1}, "mean_difference": 0.463, "mean_absolute_difference_as_percent_of_the_mean_size": 46.3, "mean_absolute_difference_in_changes_between_members_as_percent_of_their_mean_size": 87.5}, "r²SCAN against HSE06": {"on_each_member's_sign": {"agree": 3, "disagree": 0}, "on_each_pair's_order": {"agree": 0, "disagree": 0, "too_close_to_tell": 3}, "mean_difference": -0.09, "mean_absolute_difference_as_percent_of_the_mean_size": 9.0, "mean_absolute_difference_in_changes_between_members_as_percent_of_their_mean_size": 50.0}, "r²SCAN+rVV10 against HSE06": {"on_each_member's_sign": {"agree": 3, "disagree": 0}, "on_each_pair's_order": {"agree": 0, "disagree": 0, "too_close_to_tell": 3}, "mean_difference": -0.1, "mean_absolute_difference_as_percent_of_the_mean_size": 10.0, "mean_absolute_difference_in_changes_between_members_as_percent_of_their_mean_size": 50.0}, "RPBE against HSE06": {"on_each_member's_sign": {"agree": 3, "disagree": 0}, "on_each_pair's_order": {"agree": 0, "disagree": 0, "too_close_to_tell": 3}, "mean_difference": -0.25, "mean_absolute_difference_as_percent_of_the_mean_size": 25.0, "mean_absolute_difference_in_changes_between_members_as_percent_of_their_mean_size": 75.0}}}, {"quantity": "the reaction energy, in eV", "methods_and_checks": [{"for": ["25%: a dangling bond on Ge, backed by three Si, with Si₀.₇₅Ge₀.₂₅"], "about": "Plane-wave PAW DFT, with waves that fade out about a cutoff of 510 eV and end at 561, the one k-point (¼, ¼, ¼) and 0.01 eV of Gaussian smearing. A learned potential proposed each route, and r²SCAN and HSE06 each relaxed its ends and its elastic band, unless a member's note says otherwise. The other hybrids are single points on HSE06's path, and the other functionals on r²SCAN's. Each member has its own lowest route, so the partner atoms can differ, as well as what the series changes. A route has a start and an end. Each is this route's own local minimum, with the reactants or the products side by side, and their lowest form can lie well under it. A site alone was relaxed once from the clean stack's structure, with no search for lower forms. Against 10 measured activation energies of H₂'s reaction with dangling bonds and of the H's loss, with zero-point terms, HSE06 was 0.35 eV off on average (16% of their size). That missed our marks, but beat predicting no change between like cases. The others' mean misses were: HISS 0.36 eV (17%), r²SCAN 0.39 eV (18%). At the Si and Ge of a channel, its barriers counted from H₂ in the gas were on average 0.33 eV too low (21%), and its energies to free an H atom 0.48 eV too high (18%). Some of the measured barriers count from H₂ dissolved in the oxide, which could move that first error by 0.1 eV (6%) either way. Those are all in Si, SiGe, SiC or SiO₂, and no other material's, passivant's or step's energy was checked. On SiO₂ on relaxed Si₀.₇₅Ge₀.₂₅(001): The alloy's order has two planes of pure Si and two of half Ge in turn, which a trend with depth will follow."}, {"for": ["50%: a dangling bond on Ge, backed by two Si and one Ge, with Si₀.₅Ge₀.₅"], "about": "Plane-wave PAW DFT, with waves that fade out about a cutoff of 510 eV and end at 561, the one k-point (¼, ¼, ¼) and 0.01 eV of Gaussian smearing. A learned potential proposed each route, and r²SCAN and HSE06 each relaxed its ends and its elastic band, unless a member's note says otherwise. The other hybrids are single points on HSE06's path, and the other functionals on r²SCAN's. Each member has its own lowest route, so the partner atoms can differ, as well as what the series changes. A route has a start and an end. Each is this route's own local minimum, with the reactants or the products side by side, and their lowest form can lie well under it. A site alone was relaxed once from the clean stack's structure, with no search for lower forms. Against 10 measured activation energies of H₂'s reaction with dangling bonds and of the H's loss, with zero-point terms, HSE06 was 0.35 eV off on average (16% of their size). That missed our marks, but beat predicting no change between like cases. The others' mean misses were: HISS 0.36 eV (17%), r²SCAN 0.39 eV (18%). At the Si and Ge of a channel, its barriers counted from H₂ in the gas were on average 0.33 eV too low (21%), and its energies to free an H atom 0.48 eV too high (18%). Some of the measured barriers count from H₂ dissolved in the oxide, which could move that first error by 0.1 eV (6%) either way. Those are all in Si, SiGe, SiC or SiO₂, and no other material's, passivant's or step's energy was checked."}, {"for": ["75%: a dangling bond on Ge, backed by two Ge and one Si, with Si₀.₂₅Ge₀.₇₅"], "about": "Plane-wave PAW DFT, with waves that fade out about a cutoff of 510 eV and end at 561, the one k-point (¼, ¼, ¼) and 0.01 eV of Gaussian smearing. A learned potential proposed each route, and r²SCAN and HSE06 each relaxed its ends and its elastic band, unless a member's note says otherwise. The other hybrids are single points on HSE06's path, and the other functionals on r²SCAN's. Each member has its own lowest route, so the partner atoms can differ, as well as what the series changes. A route has a start and an end. Each is this route's own local minimum, with the reactants or the products side by side, and their lowest form can lie well under it. A site alone was relaxed once from the clean stack's structure, with no search for lower forms. Against 10 measured activation energies of H₂'s reaction with dangling bonds and of the H's loss, with zero-point terms, HSE06 was 0.35 eV off on average (16% of their size). That missed our marks, but beat predicting no change between like cases. The others' mean misses were: HISS 0.36 eV (17%), r²SCAN 0.39 eV (18%). At the Si and Ge of a channel, its barriers counted from H₂ in the gas were on average 0.33 eV too low (21%), and its energies to free an H atom 0.48 eV too high (18%). Some of the measured barriers count from H₂ dissolved in the oxide, which could move that first error by 0.1 eV (6%) either way. Those are all in Si, SiGe, SiC or SiO₂, and no other material's, passivant's or step's energy was checked. On SiO₂ on relaxed Si₀.₂₅Ge₀.₇₅(001): The alloy's order has two planes of pure Ge and two of half Ge in turn, which a trend with depth will follow."}], "members": [{"member": "25%: a dangling bond on Ge, backed by three Si, with Si₀.₇₅Ge₀.₂₅", "note": "In HSE06 and r²SCAN the H that is given off ends bonded to Si15, and not as a free atom. In r²SCAN another route's start, with the reactants placed otherwise, lies 0.62 eV under this one's, so the barrier from there is that much higher.", "HSE06": -0.66, "HISS": -0.76, "LC-ωPBE": -0.88, "r²SCAN": -0.69, "r²SCAN+rVV10": -0.69, "RPBE": -0.6}, {"member": "50%: a dangling bond on Ge, backed by two Si and one Ge, with Si₀.₅Ge₀.₅", "note": "In HSE06 and r²SCAN the H that is given off ends bonded to Si10, and not as a free atom. In r²SCAN another route's start, with the reactants placed otherwise, lies 0.71 eV under this one's, so the barrier from there is that much higher.", "HSE06": -0.69, "HISS": -0.81, "LC-ωPBE": -0.91, "r²SCAN": -0.71, "r²SCAN+rVV10": -0.7, "RPBE": -0.55}, {"member": "75%: a dangling bond on Ge, backed by two Ge and one Si, with Si₀.₂₅Ge₀.₇₅", "note": "In HSE06 and r²SCAN the H that is given off ends bonded to Si10, and not as a free atom. In r²SCAN another route's start, with the reactants placed otherwise, lies 0.67 eV under this one's, so the barrier from there is that much higher.", "HSE06": -0.67, "HISS": -0.77, "LC-ωPBE": -0.9, "r²SCAN": -0.68, "r²SCAN+rVV10": -0.67, "RPBE": -0.54}], "agreement": {"margin": 0.05, "all methods": {"on_each_member's_sign": {"agree": 3, "disagree": 0}, "on_each_pair's_order": {"agree": 0, "disagree": 0, "too_close_to_tell": 3}}, "HISS against HSE06": {"on_each_member's_sign": {"agree": 3, "disagree": 0}, "on_each_pair's_order": {"agree": 0, "disagree": 0, "too_close_to_tell": 3}, "mean_difference": -0.107, "mean_absolute_difference_as_percent_of_the_mean_size": 15.8, "mean_absolute_difference_in_changes_between_members_as_percent_of_their_mean_size": null}, "LC-ωPBE against HSE06": {"on_each_member's_sign": {"agree": 3, "disagree": 0}, "on_each_pair's_order": {"agree": 0, "disagree": 0, "too_close_to_tell": 3}, "mean_difference": -0.223, "mean_absolute_difference_as_percent_of_the_mean_size": 33.2, "mean_absolute_difference_in_changes_between_members_as_percent_of_their_mean_size": null}, "r²SCAN against HSE06": {"on_each_member's_sign": {"agree": 3, "disagree": 0}, "on_each_pair's_order": {"agree": 0, "disagree": 0, "too_close_to_tell": 3}, "mean_difference": -0.02, "mean_absolute_difference_as_percent_of_the_mean_size": 3.0, "mean_absolute_difference_in_changes_between_members_as_percent_of_their_mean_size": null}, "r²SCAN+rVV10 against HSE06": {"on_each_member's_sign": {"agree": 3, "disagree": 0}, "on_each_pair's_order": {"agree": 0, "disagree": 0, "too_close_to_tell": 3}, "mean_difference": -0.0133, "mean_absolute_difference_as_percent_of_the_mean_size": 2.0, "mean_absolute_difference_in_changes_between_members_as_percent_of_their_mean_size": null}, "RPBE against HSE06": {"on_each_member's_sign": {"agree": 3, "disagree": 0}, "on_each_pair's_order": {"agree": 0, "disagree": 0, "too_close_to_tell": 3}, "mean_difference": 0.11, "mean_absolute_difference_as_percent_of_the_mean_size": 16.3, "mean_absolute_difference_in_changes_between_members_as_percent_of_their_mean_size": null}}}, {"quantity": "the top's height over the separated reactants, with the site neutral, any molecule in the gas and any carrier at the band edge of the material that each member names, in eV", "methods_and_checks": [{"for": ["25%: a dangling bond on Ge, backed by three Si, with Si₀.₇₅Ge₀.₂₅"], "about": "Plane-wave PAW DFT, with waves that fade out about a cutoff of 510 eV and end at 561, the one k-point (¼, ¼, ¼) and 0.01 eV of Gaussian smearing. A learned potential proposed each route, and r²SCAN and HSE06 each relaxed its ends and its elastic band, unless a member's note says otherwise. The other hybrids are single points on HSE06's path, and the other functionals on r²SCAN's. Each member has its own lowest route, so the partner atoms can differ, as well as what the series changes. A route has a start and an end. Each is this route's own local minimum, with the reactants or the products side by side, and their lowest form can lie well under it. A site alone was relaxed once from the clean stack's structure, with no search for lower forms. Against 10 measured activation energies of H₂'s reaction with dangling bonds and of the H's loss, with zero-point terms, HSE06 was 0.35 eV off on average (16% of their size). That missed our marks, but beat predicting no change between like cases. The others' mean misses were: HISS 0.36 eV (17%), r²SCAN 0.39 eV (18%). At the Si and Ge of a channel, its barriers counted from H₂ in the gas were on average 0.33 eV too low (21%), and its energies to free an H atom 0.48 eV too high (18%). Some of the measured barriers count from H₂ dissolved in the oxide, which could move that first error by 0.1 eV (6%) either way. Those are all in Si, SiGe, SiC or SiO₂, and no other material's, passivant's or step's energy was checked. On SiO₂ on relaxed Si₀.₇₅Ge₀.₂₅(001): The alloy's order has two planes of pure Si and two of half Ge in turn, which a trend with depth will follow."}, {"for": ["50%: a dangling bond on Ge, backed by two Si and one Ge, with Si₀.₅Ge₀.₅"], "about": "Plane-wave PAW DFT, with waves that fade out about a cutoff of 510 eV and end at 561, the one k-point (¼, ¼, ¼) and 0.01 eV of Gaussian smearing. A learned potential proposed each route, and r²SCAN and HSE06 each relaxed its ends and its elastic band, unless a member's note says otherwise. The other hybrids are single points on HSE06's path, and the other functionals on r²SCAN's. Each member has its own lowest route, so the partner atoms can differ, as well as what the series changes. A route has a start and an end. Each is this route's own local minimum, with the reactants or the products side by side, and their lowest form can lie well under it. A site alone was relaxed once from the clean stack's structure, with no search for lower forms. Against 10 measured activation energies of H₂'s reaction with dangling bonds and of the H's loss, with zero-point terms, HSE06 was 0.35 eV off on average (16% of their size). That missed our marks, but beat predicting no change between like cases. The others' mean misses were: HISS 0.36 eV (17%), r²SCAN 0.39 eV (18%). At the Si and Ge of a channel, its barriers counted from H₂ in the gas were on average 0.33 eV too low (21%), and its energies to free an H atom 0.48 eV too high (18%). Some of the measured barriers count from H₂ dissolved in the oxide, which could move that first error by 0.1 eV (6%) either way. Those are all in Si, SiGe, SiC or SiO₂, and no other material's, passivant's or step's energy was checked."}, {"for": ["75%: a dangling bond on Ge, backed by two Ge and one Si, with Si₀.₂₅Ge₀.₇₅"], "about": "Plane-wave PAW DFT, with waves that fade out about a cutoff of 510 eV and end at 561, the one k-point (¼, ¼, ¼) and 0.01 eV of Gaussian smearing. A learned potential proposed each route, and r²SCAN and HSE06 each relaxed its ends and its elastic band, unless a member's note says otherwise. The other hybrids are single points on HSE06's path, and the other functionals on r²SCAN's. Each member has its own lowest route, so the partner atoms can differ, as well as what the series changes. A route has a start and an end. Each is this route's own local minimum, with the reactants or the products side by side, and their lowest form can lie well under it. A site alone was relaxed once from the clean stack's structure, with no search for lower forms. Against 10 measured activation energies of H₂'s reaction with dangling bonds and of the H's loss, with zero-point terms, HSE06 was 0.35 eV off on average (16% of their size). That missed our marks, but beat predicting no change between like cases. The others' mean misses were: HISS 0.36 eV (17%), r²SCAN 0.39 eV (18%). At the Si and Ge of a channel, its barriers counted from H₂ in the gas were on average 0.33 eV too low (21%), and its energies to free an H atom 0.48 eV too high (18%). Some of the measured barriers count from H₂ dissolved in the oxide, which could move that first error by 0.1 eV (6%) either way. Those are all in Si, SiGe, SiC or SiO₂, and no other material's, passivant's or step's energy was checked. On SiO₂ on relaxed Si₀.₂₅Ge₀.₇₅(001): The alloy's order has two planes of pure Ge and two of half Ge in turn, which a trend with depth will follow."}], "members": [{"member": "25%: a dangling bond on Ge, backed by three Si, with Si₀.₇₅Ge₀.₂₅", "note": "In HSE06 and r²SCAN the H that is given off ends bonded to Si15, and not as a free atom. In r²SCAN another route's start, with the reactants placed otherwise, lies 0.62 eV under this one's, so the barrier from there is that much higher.", "HSE06": 1.07, "HISS": 1.19, "LC-ωPBE": 1.35, "r²SCAN": 0.96, "r²SCAN+rVV10": 0.87, "RPBE": 1.2}, {"member": "50%: a dangling bond on Ge, backed by two Si and one Ge, with Si₀.₅Ge₀.₅", "note": "In HSE06 and r²SCAN the H that is given off ends bonded to Si10, and not as a free atom. In r²SCAN another route's start, with the reactants placed otherwise, lies 0.71 eV under this one's, so the barrier from there is that much higher.", "HSE06": 1.07, "HISS": 1.18, "LC-ωPBE": 1.36, "r²SCAN": 0.93, "r²SCAN+rVV10": 0.84, "RPBE": 1.2}, {"member": "75%: a dangling bond on Ge, backed by two Ge and one Si, with Si₀.₂₅Ge₀.₇₅", "note": "In HSE06 and r²SCAN the H that is given off ends bonded to Si10, and not as a free atom. In r²SCAN another route's start, with the reactants placed otherwise, lies 0.67 eV under this one's, so the barrier from there is that much higher.", "HSE06": 1.06, "HISS": 1.18, "LC-ωPBE": 1.38, "r²SCAN": 0.92, "r²SCAN+rVV10": 0.83, "RPBE": 1.16}], "agreement": {"margin": 0.05, "all methods": {"on_each_member's_sign": {"agree": 3, "disagree": 0}, "on_each_pair's_order": {"agree": 0, "disagree": 0, "too_close_to_tell": 3}}, "HISS against HSE06": {"on_each_member's_sign": {"agree": 3, "disagree": 0}, "on_each_pair's_order": {"agree": 0, "disagree": 0, "too_close_to_tell": 3}, "mean_difference": 0.117, "mean_absolute_difference_as_percent_of_the_mean_size": 10.9, "mean_absolute_difference_in_changes_between_members_as_percent_of_their_mean_size": null}, "LC-ωPBE against HSE06": {"on_each_member's_sign": {"agree": 3, "disagree": 0}, "on_each_pair's_order": {"agree": 0, "disagree": 0, "too_close_to_tell": 3}, "mean_difference": 0.297, "mean_absolute_difference_as_percent_of_the_mean_size": 27.8, "mean_absolute_difference_in_changes_between_members_as_percent_of_their_mean_size": null}, "r²SCAN against HSE06": {"on_each_member's_sign": {"agree": 3, "disagree": 0}, "on_each_pair's_order": {"agree": 0, "disagree": 0, "too_close_to_tell": 3}, "mean_difference": -0.13, "mean_absolute_difference_as_percent_of_the_mean_size": 12.2, "mean_absolute_difference_in_changes_between_members_as_percent_of_their_mean_size": null}, "r²SCAN+rVV10 against HSE06": {"on_each_member's_sign": {"agree": 3, "disagree": 0}, "on_each_pair's_order": {"agree": 0, "disagree": 0, "too_close_to_tell": 3}, "mean_difference": -0.22, "mean_absolute_difference_as_percent_of_the_mean_size": 20.6, "mean_absolute_difference_in_changes_between_members_as_percent_of_their_mean_size": null}, "RPBE against HSE06": {"on_each_member's_sign": {"agree": 3, "disagree": 0}, "on_each_pair's_order": {"agree": 0, "disagree": 0, "too_close_to_tell": 3}, "mean_difference": 0.12, "mean_absolute_difference_as_percent_of_the_mean_size": 11.2, "mean_absolute_difference_in_changes_between_members_as_percent_of_their_mean_size": null}}}, {"quantity": "the reaction energy between the separated reactants and products, in eV", "methods_and_checks": [{"for": ["25%: a dangling bond on Ge, backed by three Si, with Si₀.₇₅Ge₀.₂₅"], "about": "Plane-wave PAW DFT, with waves that fade out about a cutoff of 510 eV and end at 561, the one k-point (¼, ¼, ¼) and 0.01 eV of Gaussian smearing. A learned potential proposed each route, and r²SCAN and HSE06 each relaxed its ends and its elastic band, unless a member's note says otherwise. The other hybrids are single points on HSE06's path, and the other functionals on r²SCAN's. Each member has its own lowest route, so the partner atoms can differ, as well as what the series changes. A route has a start and an end. Each is this route's own local minimum, with the reactants or the products side by side, and their lowest form can lie well under it. A site alone was relaxed once from the clean stack's structure, with no search for lower forms. Against 10 measured activation energies of H₂'s reaction with dangling bonds and of the H's loss, with zero-point terms, HSE06 was 0.35 eV off on average (16% of their size). That missed our marks, but beat predicting no change between like cases. The others' mean misses were: HISS 0.36 eV (17%), r²SCAN 0.39 eV (18%). At the Si and Ge of a channel, its barriers counted from H₂ in the gas were on average 0.33 eV too low (21%), and its energies to free an H atom 0.48 eV too high (18%). Some of the measured barriers count from H₂ dissolved in the oxide, which could move that first error by 0.1 eV (6%) either way. Those are all in Si, SiGe, SiC or SiO₂, and no other material's, passivant's or step's energy was checked. On SiO₂ on relaxed Si₀.₇₅Ge₀.₂₅(001): The alloy's order has two planes of pure Si and two of half Ge in turn, which a trend with depth will follow."}, {"for": ["50%: a dangling bond on Ge, backed by two Si and one Ge, with Si₀.₅Ge₀.₅"], "about": "Plane-wave PAW DFT, with waves that fade out about a cutoff of 510 eV and end at 561, the one k-point (¼, ¼, ¼) and 0.01 eV of Gaussian smearing. A learned potential proposed each route, and r²SCAN and HSE06 each relaxed its ends and its elastic band, unless a member's note says otherwise. The other hybrids are single points on HSE06's path, and the other functionals on r²SCAN's. Each member has its own lowest route, so the partner atoms can differ, as well as what the series changes. A route has a start and an end. Each is this route's own local minimum, with the reactants or the products side by side, and their lowest form can lie well under it. A site alone was relaxed once from the clean stack's structure, with no search for lower forms. Against 10 measured activation energies of H₂'s reaction with dangling bonds and of the H's loss, with zero-point terms, HSE06 was 0.35 eV off on average (16% of their size). That missed our marks, but beat predicting no change between like cases. The others' mean misses were: HISS 0.36 eV (17%), r²SCAN 0.39 eV (18%). At the Si and Ge of a channel, its barriers counted from H₂ in the gas were on average 0.33 eV too low (21%), and its energies to free an H atom 0.48 eV too high (18%). Some of the measured barriers count from H₂ dissolved in the oxide, which could move that first error by 0.1 eV (6%) either way. Those are all in Si, SiGe, SiC or SiO₂, and no other material's, passivant's or step's energy was checked."}, {"for": ["75%: a dangling bond on Ge, backed by two Ge and one Si, with Si₀.₂₅Ge₀.₇₅"], "about": "Plane-wave PAW DFT, with waves that fade out about a cutoff of 510 eV and end at 561, the one k-point (¼, ¼, ¼) and 0.01 eV of Gaussian smearing. A learned potential proposed each route, and r²SCAN and HSE06 each relaxed its ends and its elastic band, unless a member's note says otherwise. The other hybrids are single points on HSE06's path, and the other functionals on r²SCAN's. Each member has its own lowest route, so the partner atoms can differ, as well as what the series changes. A route has a start and an end. Each is this route's own local minimum, with the reactants or the products side by side, and their lowest form can lie well under it. A site alone was relaxed once from the clean stack's structure, with no search for lower forms. Against 10 measured activation energies of H₂'s reaction with dangling bonds and of the H's loss, with zero-point terms, HSE06 was 0.35 eV off on average (16% of their size). That missed our marks, but beat predicting no change between like cases. The others' mean misses were: HISS 0.36 eV (17%), r²SCAN 0.39 eV (18%). At the Si and Ge of a channel, its barriers counted from H₂ in the gas were on average 0.33 eV too low (21%), and its energies to free an H atom 0.48 eV too high (18%). Some of the measured barriers count from H₂ dissolved in the oxide, which could move that first error by 0.1 eV (6%) either way. Those are all in Si, SiGe, SiC or SiO₂, and no other material's, passivant's or step's energy was checked. On SiO₂ on relaxed Si₀.₂₅Ge₀.₇₅(001): The alloy's order has two planes of pure Ge and two of half Ge in turn, which a trend with depth will follow."}], "members": [{"member": "25%: a dangling bond on Ge, backed by three Si, with Si₀.₇₅Ge₀.₂₅", "note": "In HSE06 and r²SCAN the H that is given off ends bonded to Si15, and not as a free atom. In r²SCAN another route's start, with the reactants placed otherwise, lies 0.62 eV under this one's, so the barrier from there is that much higher.", "HSE06": 1.25, "HISS": 1.16, "LC-ωPBE": 1.11, "r²SCAN": 1.35, "r²SCAN+rVV10": 1.31, "RPBE": 1.5}, {"member": "50%: a dangling bond on Ge, backed by two Si and one Ge, with Si₀.₅Ge₀.₅", "note": "In HSE06 and r²SCAN the H that is given off ends bonded to Si10, and not as a free atom. In r²SCAN another route's start, with the reactants placed otherwise, lies 0.71 eV under this one's, so the barrier from there is that much higher.", "HSE06": 1.24, "HISS": 1.16, "LC-ωPBE": 1.09, "r²SCAN": 1.35, "r²SCAN+rVV10": 1.31, "RPBE": 1.5}, {"member": "75%: a dangling bond on Ge, backed by two Ge and one Si, with Si₀.₂₅Ge₀.₇₅", "note": "In HSE06 and r²SCAN the H that is given off ends bonded to Si10, and not as a free atom. In r²SCAN another route's start, with the reactants placed otherwise, lies 0.67 eV under this one's, so the barrier from there is that much higher.", "HSE06": 1.26, "HISS": 1.17, "LC-ωPBE": 1.1, "r²SCAN": 1.37, "r²SCAN+rVV10": 1.33, "RPBE": 1.52}], "agreement": {"margin": 0.05, "all methods": {"on_each_member's_sign": {"agree": 3, "disagree": 0}, "on_each_pair's_order": {"agree": 0, "disagree": 0, "too_close_to_tell": 3}}, "HISS against HSE06": {"on_each_member's_sign": {"agree": 3, "disagree": 0}, "on_each_pair's_order": {"agree": 0, "disagree": 0, "too_close_to_tell": 3}, "mean_difference": -0.0867, "mean_absolute_difference_as_percent_of_the_mean_size": 6.9, "mean_absolute_difference_in_changes_between_members_as_percent_of_their_mean_size": null}, "LC-ωPBE against HSE06": {"on_each_member's_sign": {"agree": 3, "disagree": 0}, "on_each_pair's_order": {"agree": 0, "disagree": 0, "too_close_to_tell": 3}, "mean_difference": -0.15, "mean_absolute_difference_as_percent_of_the_mean_size": 12.0, "mean_absolute_difference_in_changes_between_members_as_percent_of_their_mean_size": null}, "r²SCAN against HSE06": {"on_each_member's_sign": {"agree": 3, "disagree": 0}, "on_each_pair's_order": {"agree": 0, "disagree": 0, "too_close_to_tell": 3}, "mean_difference": 0.107, "mean_absolute_difference_as_percent_of_the_mean_size": 8.5, "mean_absolute_difference_in_changes_between_members_as_percent_of_their_mean_size": null}, "r²SCAN+rVV10 against HSE06": {"on_each_member's_sign": {"agree": 3, "disagree": 0}, "on_each_pair's_order": {"agree": 0, "disagree": 0, "too_close_to_tell": 3}, "mean_difference": 0.0667, "mean_absolute_difference_as_percent_of_the_mean_size": 5.3, "mean_absolute_difference_in_changes_between_members_as_percent_of_their_mean_size": null}, "RPBE against HSE06": {"on_each_member's_sign": {"agree": 3, "disagree": 0}, "on_each_pair's_order": {"agree": 0, "disagree": 0, "too_close_to_tell": 3}, "mean_difference": 0.257, "mean_absolute_difference_as_percent_of_the_mean_size": 20.5, "mean_absolute_difference_in_changes_between_members_as_percent_of_their_mean_size": null}}}]}